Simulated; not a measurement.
{"series": "O going under NbSi₂(10-12)", "what_changes": "the coverage", "about": "These values are gathered from the members' own records, and the series may have further members that aren't given here. A pair of members is compared in the methods that have both. The methods disagree on it if two put it in opposite orders, each by more than any stated margin, and it's otherwise too close to tell if one is within that margin. Signs are counted likewise. A percentage is null where the mean size is within the margin. Agreement between methods doesn't show that they're right.", "quantities": [{"quantity": "the shallow state's energy over that on the face, in eV", "methods_and_checks": ["Plane-wave PAW DFT in VASP 6.6.1, with its usual datasets at 450 eV. rev-vdW-DF2 made the structures, from the proposals of the learned potential PET-MAD. RPBE, BEEF-vdW and r²SCAN+rVV10 are single points on those, with all lengths scaled to each one's own lattice. The face is an ideal one, in a small cell with no other defect, and energies are electronic unless they say otherwise. The shallow zone is the first 2 to 3 Å under the face, and the deep one the next as many. The values are for one atom going under, while any others stay on the face. Our check against measurements, mostly quoted ones, had only lone atoms in pure metals, with no halogen and only two on a lattice site. It added the interstitials' zero-point energies. For the deepest H's energy against the enthalpy of solution in the bulk, in 14 cases (H), rev-vdW-DF2 was off by a mean 0.11 eV (24% of their mean size), and by 21% in the changes between them, which met our mark. The first figure is 42% in RPBE, 52% in BEEF-vdW and 23% in r²SCAN+rVV10. For the face's state against the deepest, beside the enthalpy of segregation, in 15 cases (C, S, Si and H), rev-vdW-DF2 was off by a mean 0.29 eV (23% of their mean size), and by 56% in the changes between them, which missed our mark. The first figure is 25% in RPBE, 25% in BEEF-vdW and 30% in r²SCAN+rVV10. Those on a lattice site were off by 0.70 eV (50%) and 0.75 eV (79%), against measurements that we had marked beforehand as weak. For the barriers against measured ones, most of which are of diffusion in the bulk and were set beside the inner hop's, in 15 cases (C, H, N and O), rev-vdW-DF2 was off by a mean 0.24 eV (18% of their mean size), and by 34% in the changes between them, which missed our mark. The first figure is 17% in RPBE, 19% in BEEF-vdW and 19% in r²SCAN+rVV10."], "members": [{"member": "1.0 on each nm²", "note": "The top before the deep state may be too high, as another route couldn't be settled in DFT. Its proposed saddle didn't converge.", "RPBE": 2.17, "BEEF-vdW": 2.11, "r²SCAN+rVV10": 2.21}, {"member": "4.9 on each nm²", "note": "The top before the shallow state may be too high, as another route couldn't be settled in DFT. Its proposed saddle didn't converge."}, {"member": "9.8 on each nm²", "note": "The layer has rebuilt the face, with one of the film's atoms 1.2 Å off its clean site. The film's sites are counted from that form, and other such forms may be lower. The state on the face isn't the lowest that was found. A structure with one of the layer's guests under the face lies 0.48 eV lower, in rev-vdW-DF2 on the structures' mesh, and such structures weren't sought for themselves. The shallow state isn't the lowest that was found. A structure with a further guest on another site lies 0.19 eV lower, in rev-vdW-DF2 on the structures' mesh, and such structures weren't sought for themselves.", "rev-vdW-DF2": 0.27, "RPBE": 0.41, "BEEF-vdW": 0.24, "r²SCAN+rVV10": 0.2}]}, {"quantity": "the deep state's energy over that on the face, in eV", "methods_and_checks": ["Plane-wave PAW DFT in VASP 6.6.1, with its usual datasets at 450 eV. rev-vdW-DF2 made the structures, from the proposals of the learned potential PET-MAD. RPBE, BEEF-vdW and r²SCAN+rVV10 are single points on those, with all lengths scaled to each one's own lattice. The face is an ideal one, in a small cell with no other defect, and energies are electronic unless they say otherwise. The shallow zone is the first 2 to 3 Å under the face, and the deep one the next as many. The values are for one atom going under, while any others stay on the face. Our check against measurements, mostly quoted ones, had only lone atoms in pure metals, with no halogen and only two on a lattice site. It added the interstitials' zero-point energies. For the deepest H's energy against the enthalpy of solution in the bulk, in 14 cases (H), rev-vdW-DF2 was off by a mean 0.11 eV (24% of their mean size), and by 21% in the changes between them, which met our mark. The first figure is 42% in RPBE, 52% in BEEF-vdW and 23% in r²SCAN+rVV10. For the face's state against the deepest, beside the enthalpy of segregation, in 15 cases (C, S, Si and H), rev-vdW-DF2 was off by a mean 0.29 eV (23% of their mean size), and by 56% in the changes between them, which missed our mark. The first figure is 25% in RPBE, 25% in BEEF-vdW and 30% in r²SCAN+rVV10. Those on a lattice site were off by 0.70 eV (50%) and 0.75 eV (79%), against measurements that we had marked beforehand as weak. For the barriers against measured ones, most of which are of diffusion in the bulk and were set beside the inner hop's, in 15 cases (C, H, N and O), rev-vdW-DF2 was off by a mean 0.24 eV (18% of their mean size), and by 34% in the changes between them, which missed our mark. The first figure is 17% in RPBE, 19% in BEEF-vdW and 19% in r²SCAN+rVV10."], "members": [{"member": "1.0 on each nm²", "note": "The top before the deep state may be too high, as another route couldn't be settled in DFT. Its proposed saddle didn't converge.", "rev-vdW-DF2": 2.78, "RPBE": 2.93, "BEEF-vdW": 2.93, "r²SCAN+rVV10": 2.86}, {"member": "4.9 on each nm²", "note": "The top before the shallow state may be too high, as another route couldn't be settled in DFT. Its proposed saddle didn't converge.", "rev-vdW-DF2": 3.08, "RPBE": 3.27, "BEEF-vdW": 3.25, "r²SCAN+rVV10": 3.21}, {"member": "9.8 on each nm²", "note": "The layer has rebuilt the face, with one of the film's atoms 1.2 Å off its clean site. The film's sites are counted from that form, and other such forms may be lower. The state on the face isn't the lowest that was found. A structure with one of the layer's guests under the face lies 0.48 eV lower, in rev-vdW-DF2 on the structures' mesh, and such structures weren't sought for themselves. The shallow state isn't the lowest that was found. A structure with a further guest on another site lies 0.19 eV lower, in rev-vdW-DF2 on the structures' mesh, and such structures weren't sought for themselves.", "rev-vdW-DF2": 2.66, "RPBE": 2.8, "BEEF-vdW": 2.75, "r²SCAN+rVV10": 2.75}], "agreement": {"margin": 0.05, "all methods": {"on_each_member's_sign": {"agree": 3, "disagree": 0}, "on_each_pair's_order": {"agree": 3, "disagree": 0}}, "RPBE against rev-vdW-DF2": {"on_each_member's_sign": {"agree": 3, "disagree": 0}, "on_each_pair's_order": {"agree": 3, "disagree": 0}, "mean_difference": 0.16, "mean_absolute_difference_as_percent_of_the_mean_size": 5.6, "mean_absolute_difference_in_changes_between_members_as_percent_of_their_mean_size": 11.9}, "BEEF-vdW against rev-vdW-DF2": {"on_each_member's_sign": {"agree": 3, "disagree": 0}, "on_each_pair's_order": {"agree": 3, "disagree": 0}, "mean_difference": 0.137, "mean_absolute_difference_as_percent_of_the_mean_size": 4.8, "mean_absolute_difference_in_changes_between_members_as_percent_of_their_mean_size": 19.0}, "r²SCAN+rVV10 against rev-vdW-DF2": {"on_each_member's_sign": {"agree": 3, "disagree": 0}, "on_each_pair's_order": {"agree": 3, "disagree": 0}, "mean_difference": 0.1, "mean_absolute_difference_as_percent_of_the_mean_size": 3.5, "mean_absolute_difference_in_changes_between_members_as_percent_of_their_mean_size": 11.9}}}, {"quantity": "the barrier from the face to the shallow state, in eV", "methods_and_checks": ["Plane-wave PAW DFT in VASP 6.6.1, with its usual datasets at 450 eV. rev-vdW-DF2 made the structures, from the proposals of the learned potential PET-MAD. RPBE, BEEF-vdW and r²SCAN+rVV10 are single points on those, with all lengths scaled to each one's own lattice. The face is an ideal one, in a small cell with no other defect, and energies are electronic unless they say otherwise. The shallow zone is the first 2 to 3 Å under the face, and the deep one the next as many. The values are for one atom going under, while any others stay on the face. Our check against measurements, mostly quoted ones, had only lone atoms in pure metals, with no halogen and only two on a lattice site. It added the interstitials' zero-point energies. For the deepest H's energy against the enthalpy of solution in the bulk, in 14 cases (H), rev-vdW-DF2 was off by a mean 0.11 eV (24% of their mean size), and by 21% in the changes between them, which met our mark. The first figure is 42% in RPBE, 52% in BEEF-vdW and 23% in r²SCAN+rVV10. For the face's state against the deepest, beside the enthalpy of segregation, in 15 cases (C, S, Si and H), rev-vdW-DF2 was off by a mean 0.29 eV (23% of their mean size), and by 56% in the changes between them, which missed our mark. The first figure is 25% in RPBE, 25% in BEEF-vdW and 30% in r²SCAN+rVV10. Those on a lattice site were off by 0.70 eV (50%) and 0.75 eV (79%), against measurements that we had marked beforehand as weak. For the barriers against measured ones, most of which are of diffusion in the bulk and were set beside the inner hop's, in 15 cases (C, H, N and O), rev-vdW-DF2 was off by a mean 0.24 eV (18% of their mean size), and by 34% in the changes between them, which missed our mark. The first figure is 17% in RPBE, 19% in BEEF-vdW and 19% in r²SCAN+rVV10."], "members": [{"member": "1.0 on each nm²", "note": "The top before the deep state may be too high, as another route couldn't be settled in DFT. Its proposed saddle didn't converge.", "rev-vdW-DF2": 2.26, "RPBE": 2.22, "BEEF-vdW": 2.19, "r²SCAN+rVV10": 2.31}, {"member": "4.9 on each nm²", "note": "The top before the shallow state may be too high, as another route couldn't be settled in DFT. Its proposed saddle didn't converge.", "RPBE": 2.0}, {"member": "9.8 on each nm²", "note": "The layer has rebuilt the face, with one of the film's atoms 1.2 Å off its clean site. The film's sites are counted from that form, and other such forms may be lower. The state on the face isn't the lowest that was found. A structure with one of the layer's guests under the face lies 0.48 eV lower, in rev-vdW-DF2 on the structures' mesh, and such structures weren't sought for themselves. The shallow state isn't the lowest that was found. A structure with a further guest on another site lies 0.19 eV lower, in rev-vdW-DF2 on the structures' mesh, and such structures weren't sought for themselves.", "rev-vdW-DF2": 2.29, "RPBE": 2.18, "BEEF-vdW": 2.13, "r²SCAN+rVV10": 2.3}]}]}